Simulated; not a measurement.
{"formula": "Nb4MnRu3", "space_group": "P4/mmm", "property": "altermagnetism and spin splitting", "method": {"name": "r²SCAN", "program": "dft", "known_error": "Its classing of a given order agreed with a second analysis for all 137 antiferromagnets in our tests, so it is as sure as the calculated order and structure."}, "notes": ["The remaining notes are on the crystal's structure and ground state.", "r²SCAN can give a metal moments that are too large, or that the real one lacks, and can choose the wrong order."], "caution": "The crystal's structure or ground state is in some doubt; see the notes after the results.", "values": {"is_altermagnet": false, "largest_spin_moment_within_a_sphere_μB": 0.41}, "structure": {"cell": {"a": 3.067, "c": 13.104}, "sites": [["Nb", "2g", 0, 0, 0.1156], ["Nb", "2g", 0, 0, 0.3714], ["Mn", "1c", 0.5, 0.5, 0], ["Ru", "1d", 0.5, 0.5, 0.5], ["Ru", "2h", 0.5, 0.5, 0.238]], "relaxed_in": "r²SCAN", "starting_structure": "a calculated one from the Alexandria database"}, "ground_state": {"method": "r²SCAN", "program": "dft", "energy_above_hull_meV_per_atom": 105, "magnetic_order": "antiferromagnetic"}, "notes_on_the_results": {"notes": ["In the calculated order, spins are parallel out to 13.01 Å, and opposed in all of the Ru1–Ru1 pairs at 13.10 Å and in all at 13.46 Å. An element's sites are numbered as they come in the structure. The real crystal's pattern can be another.", "It isn't an altermagnet, since a translation takes one spin's atoms to the other's, which makes the two spins' bands the same at every k-point. None of the orders that were searched is one.", "The remaining notes are on the crystal's structure and ground state.", "The ground state leaves out spin–orbit coupling, which is strong on Ru, and can change or remove the moments, and with them the order and any gap."]}}